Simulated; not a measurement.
{"formula": "CsNa3TiO4", "space_group": "P-1", "property": "effective masses", "method": {"name": "r²SCAN without spin–orbit coupling or phonons, as the bare bands' conductivity masses, averaged over each edge's carriers at 300 K", "program": "The DFT code and BoltzTraP2 26.3.1", "known_error": "We have no test on bands as narrow as its holes', whose masses depend strongly on the functional, and whose real carriers often hop as small polarons, while in our tests the electrons' masses of 12 semiconductors were 8% off HSE06's."}, "notes": ["A carrier's mass is the harmonic mean over directions.", "The distance to the next band is the least at one k-point, among the states within 0.1 eV of the edge.", "A density-of-states mass gives the effective density of states at 300 K, and can lie under the conductivity mass where a band isn't parabolic.", "Coordinates of k are in the reciprocal axes of the conventional cell.", "The remaining notes are on the crystal's structure and ground state.", "In a wide-gap oxide of Ti, V, Nb, Ta, Mo or W, the gap in r²SCAN is typically 0 to 15% below the measured edge of absorption, by our tests."], "values": {"electron_mass_mₑ": 0.66, "electron_masses_by_direction_mₑ": {"at 9° from the normal to the bc plane": 0.58, "at 20° from [01−1]": 0.61, "at 8° from [011]": 0.83}, "electron_density_of_states_mass_mₑ": 0.65, "effective_density_of_conduction_states_at_300_K_per_cm3": 1.3e+19, "conduction_bottom_at": "Γ", "distance_to_the_next_conduction_band_eV": 0.65, "hole_mass_mₑ": 13, "hole_masses_by_direction_mₑ": {"at 15° from [101]": 8.6, "at 17° from [11−1]": 12, "at 19° from [1−10]": 40}, "hole_density_of_states_mass_mₑ": 10, "effective_density_of_valence_states_at_300_K_per_cm3": 8.5e+20, "valence_top_at": "zone-boundary point k = (0.5, 0, 0.5)", "distance_to_the_next_valence_band_eV": 0.0}, "structure": {"cell": {"a": 6.505, "b": 8.524, "c": 11.312, "alpha": 82.15, "beta": 75.88, "gamma": 79.44}, "sites": [["Cs", "2i", 0.0285, 0.3812, 0.3759], ["Cs", "2i", 0.0475, 0.1384, 0.1261], ["Na", "2i", 0.1845, 0.4441, 0.8971], ["Na", "2i", 0.2044, 0.1664, 0.646], ["Na", "2i", 0.1997, 0.9433, 0.3958], ["Na", "2i", 0.4294, 0.0425, 0.8749], ["Na", "2i", 0.4613, 0.5702, 0.3746], ["Na", "2i", 0.4953, 0.334, 0.1081], ["Ti", "2i", 0.1667, 0.7153, 0.145], ["Ti", "2i", 0.4204, 0.7881, 0.6371], ["O", "2i", 0.1133, 0.2007, 0.8543], ["O", "2i", 0.1816, 0.7145, 0.3045], ["O", "2i", 0.181, 0.9185, 0.6024], ["O", "2i", 0.2012, 0.518, 0.0875], ["O", "2i", 0.3315, 0.6225, 0.7476], ["O", "2i", 0.3516, 0.8377, 0.0404], ["O", "2i", 0.4133, 0.3109, 0.4955], ["O", "2i", 0.4284, 0.1141, 0.2854]], "relaxed_in": "r²SCAN", "starting_structure": "a calculated one from the Materials Project"}, "ground_state": {"method": "r²SCAN", "program": "dft", "energy_above_hull_meV_per_atom": 0, "magnetic_order": "none"}, "run_times": {"this_property": ["r²SCAN single point with band energies, 6 runs (36 atoms, 18 k-points): from 10 s (bands at 1 k-point) to 74 s (bands at 320 k-points) on 16 vCPUs (AMD EPYC), summing to 5.0 min.", "BoltzTraP2, band interpolation and Boltzmann transport (36 atoms, 14 bands, 559 irreducible k-points): 7 s on 4 vCPUs (AMD EPYC).", "Together these used 81 vCPU-minutes."]}}